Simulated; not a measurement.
{"formula": "C12H10MnN2O6", "space_group": "C2/c", "property": "dielectric response", "method": {"name": "r²SCAN+rVV10 finite displacements for the vibrations and the Born charges, by forces and Berry phases, and HSE06 perturbation theory for the electronic permittivity, at 0 K, in its magnetic order and averaged over that order's domains", "program": "dft", "known_error": "In our tests of this method on magnetic insulators in which HSE06 gave a value, most of them with a U, the electronic permittivity was typically 5% from the measured one (12 crystals, whose mean errors reached 10%), and the static one typically 7% (15, many measured at room temperature, whose mean errors reached 21%), but no tested crystal was molecular or hydrogen-bonded or was made of layers or chains."}, "notes": ["Perturbation theory here doesn't take r²SCAN with spin, so the electronic permittivity is HSE06's, on the same structure.", "Harmonic stretches of bonds to H lie several per cent above the real ones.", "Any group that turns in the real crystal, and would add to the static permittivity, is held here in one orientation.", "The indices and the reflectance, at normal incidence, hold well below the gap and above the vibrations, and the polarisability is by Clausius and Mossotti's relation. A single permittivity is a mean over directions, and the single index and the reflectance follow from the mean electronic permittivity. The principal indices are listed lowest first, and the birefringence is their spread.", "Tensors have x along a and y in the plane of a and b, and a Born tensor is that of the atom at its site's listed position, with a row for each direction of the field. An element's sites are numbered in the structure's order.", "The listed frequencies are harmonic, at Γ and transverse, with each degenerate set given once. Stability away from Γ wasn't calculated.", "The remaining notes are on the crystal's structure and ground state.", "Without a U, the gap in r²SCAN+rVV10 of a compound with moments on an open d shell can be several times too narrow.", "r²SCAN+rVV10 can choose the wrong magnetic order, or give one to a crystal that really has none."], "caution": "Some of these results are doubtful; see the notes after them.", "values": {"static_permittivity": 4.37, "electronic_permittivity": 3.06, "ionic_permittivity": 1.31, "refractive_index": 1.75, "principal_refractive_indices": [1.541, 1.832, 1.854], "birefringence": 0.312, "reflectance_below_the_gap": 0.074, "electronic_polarisability_Å3_per_formula_unit": 27.3, "static_permittivity_tensor": [[4.3, 0, 0.21], [0, 4.73, 0], [0.21, 0, 4.07]], "electronic_permittivity_tensor": [[2.58, 0, 0.42], [0, 3.35, 0], [0.42, 0, 3.23]], "born_charges_e": [{"site": "N", "mean": -0.53, "tensor": [[-0.39, -0.06, -0.05], [0.1, -0.55, -0.06], [-0.06, 0.11, -0.65]]}, {"site": "H1", "mean": 0.17, "tensor": [[0.16, -0.03, -0.02], [0.03, 0.12, 0], [0.01, -0.01, 0.23]]}, {"site": "H2", "mean": 0.1, "tensor": [[0.17, -0.06, -0.03], [-0.03, 0.02, 0.01], [-0.01, -0.06, 0.11]]}, {"site": "H3", "mean": 0.65, "tensor": [[0.43, -0.42, 0.02], [-0.27, 1.15, -0.18], [0.02, -0.19, 0.38]]}, {"site": "H4", "mean": 0.12, "tensor": [[0.2, 0.03, -0.05], [0.01, 0.14, 0.03], [-0.03, 0.03, 0.03]]}, {"site": "H5", "mean": 0.65, "tensor": [[0.9, -0.42, 0.37], [-0.25, 0.51, -0.26], [0.21, -0.17, 0.55]]}, {"site": "Mn", "mean": 2.29, "tensor": [[2.1, 0, -0.23], [0, 2.97, 0], [-0.06, 0, 1.81]]}, {"site": "C1", "mean": 1.86, "tensor": [[2.28, -0.24, 0.56], [-0.64, 2.87, -0.09], [0.35, -0.04, 0.43]]}, {"site": "C2", "mean": 0.31, "tensor": [[0.07, 0.04, 0.16], [0.32, 0.14, 0.18], [0.03, 0.38, 0.72]]}, {"site": "C3", "mean": -0.31, "tensor": [[-0.07, 0.01, -0.18], [-0.01, -0.34, -0.12], [-0.08, -0.18, -0.51]]}, {"site": "C4", "mean": 0.09, "tensor": [[0.02, 0.03, 0.11], [-0.01, -0.08, 0.13], [0.13, -0.08, 0.32]]}, {"site": "C5", "mean": 0.18, "tensor": [[0.07, 0.17, -0.08], [-0.04, 0.45, -0.05], [-0.07, 0.31, 0.02]]}, {"site": "C6", "mean": -0.13, "tensor": [[-0.1, 0.12, 0.07], [-0.05, -0.29, -0.06], [0.01, 0.31, 0.01]]}, {"site": "O1", "mean": -1.57, "tensor": [[-1.14, 0.59, -0.11], [0.49, -2.75, -0.26], [-0.11, 0.02, -0.82]]}, {"site": "O2", "mean": -1.5, "tensor": [[-2.23, -0.06, -0.55], [0.16, -1.54, 0.05], [-0.37, -0.04, -0.74]]}, {"site": "O3", "mean": -1.24, "tensor": [[-1.41, 0.4, -0.1], [0.15, -1.34, 0.26], [-0.01, 0.17, -0.98]]}], "infrared_active_frequencies_cm-1": [68, 86, 108, 130, 133, 134, 143, 154, 157, 175, 178, 196, 210, 213, 213, 226, 250, 269, 278, 300, 321, 335, 347, 370, 404, 415, 438, 449, 525, 570, 605, 613, 645, 654, 665, 683, 688, 724, 730, 761, 765, 781, 792, 822, 836, 845, 849, 860, 874, 884, 979, 980, 1023, 1023, 1055, 1084, 1105, 1110, 1135, 1165, 1169, 1237, 1273, 1280, 1320, 1347, 1392, 1402, 1442, 1453, 1455, 1472, 1544, 1561, 1580, 1593, 1597, 1603, 1605, 1607, 3160, 3160, 3180, 3180, 3200, 3201, 3322, 3322, 3427, 3453], "permittivity_that_each_adds": [0.0, 0.09, 0.02, 0.03, 0.0, 0.07, 0.07, 0.01, 0.0, 0.02, 0.01, 0.08, 0.04, 0.07, 0.0, 0.05, 0.06, 0.08, 0.0, 0.04, 0.04, 0.02, 0.0, 0.01, 0.02, 0.0, 0.0, 0.05, 0.01, 0.0, 0.0, 0.01, 0.01, 0.04, 0.02, 0.0, 0.07, 0.01, 0.03, 0.0, 0.0, 0.01, 0.01, 0.0, 0.01, 0.0, 0.0, 0.01, 0.0, 0.0, 0.0, 0.0, 0.0, 0.0, 0.0, 0.0, 0.0, 0.0, 0.0, 0.0, 0.0, 0.0, 0.0, 0.0, 0.0, 0.0, 0.01, 0.03, 0.0, 0.0, 0.0, 0.0, 0.02, 0.04, 0.0, 0.0, 0.0, 0.0, 0.0, 0.01, 0.0, 0.0, 0.0, 0.0, 0.0, 0.0, 0.0, 0.01, 0.0, 0.01], "other_optical_frequencies_cm-1": [35, 48, 66, 102, 120, 128, 130, 136, 139, 152, 154, 171, 183, 187, 201, 206, 216, 219, 227, 250, 267, 279, 295, 324, 336, 352, 376, 406, 421, 438, 451, 536, 571, 609, 613, 651, 655, 660, 685, 706, 720, 728, 761, 774, 787, 798, 824, 834, 848, 851, 851, 875, 888, 988, 988, 1018, 1018, 1055, 1083, 1105, 1110, 1138, 1165, 1170, 1239, 1275, 1285, 1326, 1349, 1395, 1402, 1448, 1454, 1458, 1473, 1546, 1561, 1585, 1598, 1598, 1601, 1605, 1608, 3162, 3162, 3178, 3178, 3201, 3201, 3322, 3322, 3427, 3459], "highest_polar_longitudinal_frequency_cm-1": 3479}, "structure": {"cell": {"a": 11.337, "b": 7.966, "c": 12.618, "beta": 98.48}, "sites": [["N", "8f", 0.0718, 0.0755, 0.3421], ["H", "8f", 0.1211, 0.3045, 0.0292], ["H", "8f", 0.1601, 0.2188, 0.4637], ["H", "8f", 0.1933, 0.4396, 0.2033], ["H", "8f", 0.2127, 0.028, 0.0865], ["H", "8f", 0.2553, 0.2737, 0.2619], ["Mn", "4e", 0, 0.2964, 0.25], ["C", "8f", 0.0282, 0.3751, 0.6451], ["C", "8f", 0.0292, 0.0756, 0.8066], ["C", "8f", 0.0406, 0.2146, 0.8757], ["C", "8f", 0.1098, 0.1975, 0.9759], ["C", "8f", 0.1327, 0.0919, 0.4403], ["C", "8f", 0.1585, 0.0433, 0.0088], ["O", "8f", 0.0293, 0.4887, 0.3686], ["O", "8f", 0.1392, 0.3621, 0.6712], ["O", "8f", 0.1843, 0.319, 0.2174]], "relaxed_in": "r²SCAN+rVV10", "starting_structure": "a measured one from the Crystallography Open Database"}, "ground_state": {"method": "r²SCAN+rVV10", "program": "dft", "energy_above_hull_meV_per_atom": 186, "magnetic_order": "antiferromagnetic"}, "notes_on_the_results": {"notes": ["Of the 1.31 that the ions add to the mean permittivity, 0.09 comes from the vibration at 86 cm⁻¹ (kinetic energy 49% C, 29% O and 12% Mn). The polar vibrations' mean frequency, weighted by what each adds and taken over inverse squares, is 195 cm⁻¹.", "The lowest optical vibration's kinetic energy is 42% C, 29% O and 17% Mn, and the highest one's 92% H.", "The lowest vibration at Γ, at 35 cm⁻¹, is too near zero to tell whether the crystal would distort.", "Where the gap without exact exchange is narrow or closed, as it is here, HSE06's electronic permittivity can be far off.", "The structure's symmetry forbids piezoelectricity.", "For comparison, the crystal was relaxed again and calculated wholly in PBEsol, with a U of 3.9 eV on Mn, without dispersion forces. Its volume there is 9.2% larger. Its gap on the k-mesh is then 2.09 eV. That gives a mean electronic permittivity of 3.06 and a static one of 4.40, with the lowest vibration at 22 cm⁻¹. That relaxation, and any run in PBEsol with phonons or Berry phases, count in this record's times, but not in its values.", "The remaining notes are on the crystal's structure and ground state.", "Its volume ends 5% smaller than in the measured structure from which it began. The calculation leaves out thermal and zero-point expansion."]}, "run_times": {"this_property": ["r²SCAN+rVV10 finite-difference Γ-point phonons with their ground state (124 atoms, 20 k-points, spin-polarised): 3.1 h on 16 vCPUs (AMD EPYC).", "r²SCAN+rVV10 single point with Berry-phase polarisation, 187 runs (124 atoms, 54 k-points, spin-polarised): 68 s to 2.7 min each on 16 vCPUs (AMD EPYC), summing to 6.4 h.", "HSE06 single point (124 atoms, 12 k-points, spin-polarised): 3.4 min on 16 vCPUs (AMD EPYC).", "HSE06 DFPT permittivity and Born charges with their ground state (124 atoms, 12 k-points, further k-points of its own for the field's response, spin-polarised): 45 min on 32 vCPUs (AMD EPYC).", "PBEsol+U single point (124 atoms, 12 k-points, spin-polarised): 17 s on 16 vCPUs (AMD EPYC).", "PBEsol+U relaxation, 3 runs (124 atoms, spin-polarised): from 24 s (12 k-points, 2 steps) to 58 s (12 k-points, 14 steps) on 16 vCPUs (AMD EPYC), summing to 2.1 min.", "PBEsol+U single point with band energies, 2 runs (124 atoms, 40 k-points, spin-polarised): 1.8 min (bands at 44 k-points) and 2.0 min (bands at 76 k-points) on 16 vCPUs (AMD EPYC).", "PBEsol+U DFPT Γ-point phonons, permittivity and Born charges with their ground state (124 atoms, 16 k-points, further k-points of its own for the field's response, spin-polarised): 34 min on 16 vCPUs (AMD EPYC).", "Together these used 188 vCPU-hours."]}}